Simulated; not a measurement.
{"formula": "InSe2", "space_group": "C2/m", "property": "large polarons", "method": {"name": "r²SCAN+rVV10, by Fröhlich's model and Feynman's solution of it, from the band masses, the Born charges and the vibrations at Γ, with the response to a field in r²SCAN", "program": "dft", "known_error": "In our tests on six simple semiconductors and halides, the electrons' coupling lay within 20% of the value that follows from measurements in five (listed by Devreese, arXiv:cond-mat/0004497) and was half of it in CuCl (whose measured phonon we took from memory), and holes, edges of d or f bands and compounds of Pb, Bi or Po weren't tested."}, "notes": ["Spin–orbit coupling is left out. Where an edge is made of the levels of In or Se, other than s levels, it can change that carrier's mass severalfold, and the other values change with the mass.", "Masses are in electron masses, at the polar phonons' energy from each band edge, and α is the Fröhlich coupling. The model leaves out short-range forces, which can trap a carrier whatever its α.", "Here k is in the reciprocal vectors of the cell that is given."], "caution": "Some of these results are doubtful; see the notes after them.", "values": {"electron_frohlich_coupling": 0.41, "electron_polaron_binding_meV": 9.2, "electron_polaron_mass_m_e": 0.19, "hole_frohlich_coupling": 0.875, "hole_polaron_binding_meV": 20, "hole_polaron_mass_m_e": 0.69, "mean_longitudinal_polar_phonon_meV": 22}, "structure": {"cell": {"a": 7.285, "b": 3.909, "c": 11.072, "beta": 96.51}, "sites": [["In", "4i", 0.0213, 0, 0.2512], ["Se", "4i", 0.3174, 0, 0.866], ["Se", "4i", 0.4055, 0, 0.4062]], "relaxed_in": "r²SCAN+rVV10", "starting_structure": "a calculated one from the Alexandria database"}, "ground_state": {"method": "r²SCAN+rVV10", "program": "dft", "energy_above_hull_meV_per_atom": 49, "magnetic_order": "none"}, "notes_on_the_results": {"notes": ["ε∞ is 9.26 and ε₀ is 14.2, and 1/ε∞ − 1/ε₀, as a mean over directions, is 0.0372. The longitudinal polar modes that screen most lie between 10 and 26 meV.", "Electrons, at the zone-boundary point k = (0, 0, 0.5): the conductivity mass is 0.18, and α uses ⟨√m⟩² = 0.19. Summed over the polar modes, α is 0.41, and with a mean phonon of 22 meV the length √(ħ/2mω) is 29.9 Å. The polaron is bound by 9.2 meV, and its mass is 0.19. By direction and band, the masses run from about 0.13 to 0.47 or more, so one mass stands for them only roughly.", "Holes, at the zone-boundary point k = (1, 0, 0): the conductivity mass is 0.53, and α uses ⟨√m⟩² = 0.82. Summed over the polar modes, α is 0.88, and with a mean phonon of 22 meV the length √(ħ/2mω) is 14.5 Å. The polaron is bound by 19.5 meV, and its mass is 0.69. With the band's anisotropy, the coupling is taken to add to the polaron's mass as α = 1.40 would in a round band. By direction and band, the masses run from about 0.21 to 9.0 or more, so one mass stands for them only roughly.", "With so narrow a calculated gap, ε∞ and a light band's mass can be far off, and the polarons' values with them.", "The remaining notes are on the crystal's structure and ground state.", "In r²SCAN+rVV10, a gap as narrow as this crystal's is often half the real one, or less."]}, "run_times": {"this_property": ["r²SCAN+rVV10 finite-difference Γ-point phonons with their ground state (6 atoms, 288 k-points): 69 s on 16 vCPUs (AMD EPYC).", "r²SCAN DFPT permittivity and Born charges with their ground state (6 atoms, 288 k-points, further k-points of its own for the field's response): 70 s on 16 vCPUs (AMD EPYC).", "r²SCAN+rVV10 single point with band energies, 2 runs (6 atoms, 192 k-points, bands at 105 k-points): 7 to 10 s each on 16 vCPUs (AMD EPYC).", "Together these used 42 vCPU-minutes."]}}